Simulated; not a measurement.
{"formula": "Ag2O3", "space_group": "Fdd2", "property": "dielectric response", "method": {"name": "r²SCAN perturbation theory, at 0 K", "program": "dft", "known_error": "In our tests against measurements, in r²SCAN, electronic permittivities over 5, in transition metals' compounds, were typically 16% too high (12 crystals), and static ones under 20 in those compounds were 13% off (10, mostly measured at room temperature)."}, "notes": ["In our tests on crystals that have gaps under 1.5 eV and no Pb or Bi, the electronic permittivity was up to 40% off.", "The indices and the reflectance, at normal incidence, hold well below the gap and above the vibrations, and the polarisability is by Clausius and Mossotti's relation. A single permittivity is a mean over directions, and the single index and the reflectance follow from the mean electronic permittivity. The principal indices are listed lowest first, and the birefringence is their spread.", "Tensors have x along a and y in the plane of a and b, and a Born tensor is that of the atom at its site's listed position, with a row for each direction of the field. An element's sites are numbered in the structure's order.", "The listed frequencies are harmonic, at Γ and transverse, with each degenerate set given once. Stability away from Γ wasn't calculated.", "The static permittivity is for a cell that keeps its shape, so it leaves out any part from a piezoelectric strain.", "The remaining notes are on the crystal's structure and ground state.", "In our tests on oxides and fluorides of Cu or Ag that is beyond divalent, the gap in r²SCAN was typically 45 to 65% narrower than HSE06's, which may itself be too wide."], "values": {"static_permittivity": 13.0, "electronic_permittivity": 11.4, "ionic_permittivity": 1.61, "refractive_index": 3.37, "principal_refractive_indices": [2.903, 3.481, 3.682], "birefringence": 0.779, "reflectance_below_the_gap": 0.294, "electronic_polarisability_Å3_per_formula_unit": 11.6, "static_permittivity_tensor": [[15.6, 0, 0], [0, 14.1, 0], [0, 0, 9.19]], "electronic_permittivity_tensor": [[13.6, 0, 0], [0, 12.1, 0], [0, 0, 8.43]], "born_charges_e": [{"site": "Ag", "mean": 2.09, "tensor": [[2.49, -0.55, 0.65], [-0.92, 2.32, 0.81], [0.2, 0.62, 1.45]]}, {"site": "O1", "mean": -1.19, "tensor": [[-1.72, 0.58, 0], [0.66, -0.7, 0], [0, 0, -1.14]]}, {"site": "O2", "mean": -1.49, "tensor": [[-1.63, -0.24, 0.76], [-0.28, -1.97, -0.22], [0.43, -0.27, -0.88]]}], "infrared_active_frequencies_cm-1": [126, 133, 158, 164, 185, 199, 249, 273, 352, 365, 377, 479, 499, 505, 532, 546, 554, 576, 578, 578], "permittivity_that_each_adds": [0.02, 0.04, 0.07, 0.01, 0.03, 0.02, 0.04, 0.03, 0.01, 0.0, 0.0, 0.01, 0.03, 0.0, 0.13, 0.06, 0.02, 0.5, 0.08, 0.51], "other_optical_frequencies_cm-1": [108, 219, 240, 324, 525, 546, 548], "highest_polar_longitudinal_frequency_cm-1": 615}, "structure": {"cell": {"a": 10.497, "b": 12.904, "c": 3.694}, "sites": [["Ag", "16b", 0.1175, 0.2035, 0], ["O", "8a", 0, 0, 0.0864], ["O", "16b", 0.0173, 0.3323, 0.1198]], "relaxed_in": "r²SCAN", "starting_structure": "a measured one from the Crystallography Open Database"}, "ground_state": {"method": "r²SCAN", "program": "dft", "energy_above_hull_meV_per_atom": 86, "magnetic_order": "none"}, "notes_on_the_results": {"notes": ["Of the 1.61 that the ions add to the mean permittivity, 0.51 comes from the vibration at 578 cm⁻¹ (kinetic energy 85% O and 15% Ag) and 0.50 from that at 576 cm⁻¹ (81% O and 19% Ag). The lowest vibration that adds 0.1 or more is at 532 cm⁻¹ (82% O and 18% Ag), and adds 0.13. The polar vibrations' mean frequency, weighted by what each adds and taken over inverse squares, is 403 cm⁻¹. That leaves out those under 158 cm⁻¹, which together add only 0.06.", "The lowest optical vibration's kinetic energy is 93% Ag, and the highest one's 85% O and 15% Ag."]}, "run_times": {"this_property": ["r²SCAN DFPT Γ-point phonons, permittivity and Born charges with their ground state (10 atoms, 192 k-points, 192-point k-mesh for the field's response in a reduced basis): 6.0 min on 16 vCPUs (AMD EPYC)."]}}